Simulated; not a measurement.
{"formula": "AgSbO3", "space_group": "Fd-3m", "property": "Seebeck coefficient against doping and temperature", "of": {"carriers": "electrons"}, "method": {"name": "Boltzmann equation at a constant relaxation time, on r²SCAN's bands with spin–orbit coupling", "program": "The DFT code and BoltzTraP2 26.3.1", "known_error": "In our tests on 18 doped crystals with gaps under 1 eV in r²SCAN, it missed 76 measured coefficients by 24 μV/K in the median, and nine in ten by under 100."}, "notes": ["BoltzTraP2 interpolated the bands from 27 k-points that symmetry leaves distinct, and misses further points near the edges by about 3 meV.", "Each mass is that of one parabolic band with as many electrons and the same conductivity or Seebeck coefficient. Those are of the electrons alone, and count the undoped crystal's own among them.", "While one sign of carrier conducts, the coefficient depends on how the relaxation time changes with energy, and not on its length. The second set of values has scattering in proportion to the density of states, which in doped crystals missed measurements by more, nearly always falling short, and sometimes had the wrong sign.", "The highest power factor is sought among the dopings of 10¹⁷ to 10²¹ per cm³ that give the coefficient the carriers' own sign, and leave the Fermi level within 0.5 eV of the gap.", "Doping only moves the Fermi level in the static crystal's bands, which is crude at 10²¹ per cm³. Phonon drag and polarons are left out, and whether the crystal can be so doped or so heated isn't calculated.", "The remaining notes are on the crystal's structure and ground state.", "r²SCAN puts Cu's and Ag's filled d levels too high, so such a compound's gap is typically 0.8 to 1.5 eV too narrow, and can close.", "With spin–orbit coupling a gap in r²SCAN is usually too narrow, so it needn't be nearer the real one than the gap without."], "caution": "Some of these results are doubtful; see the notes after them.", "structure": {"origin_choice": 2, "cell": {"a": 10.285}, "sites": [["Ag", "16c", 0, 0, 0], ["Sb", "16d", 0.5, 0.5, 0.5], ["O", "48f", 0.4257, 0.125, 0.125]], "relaxed_in": "r²SCAN", "starting_structure": "a measured one from the Crystallography Open Database"}, "values": {"net_doping_per_cm3": [1e+18, 1e+19, 1e+20, 1e+21], "seebeck_coefficient_microvolt_per_K": {"300 K": [-320, -141, -37, null], "600 K": [-410, -219, -73, null], "900 K": [-396, -268, -104, null]}, "seebeck_coefficient_with_scattering_by_density_of_states_microvolt_per_K": {"300 K": [-271, -104, -20, null], "600 K": [-360, -173, -42, null], "900 K": [-360, -218, -64, null]}, "conductivity_over_relaxation_time_1e18_per_ohm_m_s": {"300 K": [0.11, 1.1, 9.4, null], "600 K": [0.1, 1.0, 9.3, null], "900 K": [0.18, 1.0, 9.1, null]}, "undoped_seebeck_coefficient_microvolt_per_K": {"600 K": -623, "900 K": -410}, "undoped_seebeck_coefficient_with_scattering_by_density_of_states_microvolt_per_K": {"600 K": -629, "900 K": -393}, "undoped_conductivity_over_relaxation_time_1e18_per_ohm_m_s": {"600 K": 0.0046, "900 K": 0.13}, "undoped_carriers_of_each_sign_per_cm3": {"600 K": 4.3e+16, "900 K": 1.2e+18}, "fermi_level_above_the_conduction_band_bottom_eV": {"300 K": [-0.03, 0.05, 0.28, null], "600 K": [-0.11, 0.02, 0.27, null], "900 K": [-0.18, -0.03, 0.26, null]}, "conductivity_mass_in_electron_masses": {"300 K": [0.26, 0.27, 0.3, null], "600 K": [0.27, 0.28, 0.3, null], "900 K": [0.28, 0.29, 0.31, null]}, "seebeck_mass_in_electron_masses": {"300 K": [0.26, 0.26, 0.27, null], "600 K": [0.26, 0.26, 0.27, null], "900 K": [0.26, 0.27, 0.27, null]}, "highest_power_factor_over_relaxation_time_1e10_W_per_m_K2_s": {"300 K": 2.1, "600 K": 5.8, "900 K": 10}, "doping_at_that_power_factor_per_cm3": {"300 K": 1e+19, "600 K": 3e+19, "900 K": 6e+19}, "seebeck_coefficient_at_that_power_factor_microvolt_per_K": {"300 K": -131, "600 K": -133, "900 K": -137}, "gap_of_these_bands_eV": 0.82}, "ground_state": {"method": "r²SCAN", "program": "dft", "energy_above_hull_meV_per_atom": 0, "magnetic_order": "none"}, "notes_on_the_results": {"notes": ["The undoped crystal's own electrons and holes change the coefficient by 10 μV/K or more up to 10¹⁸ per cm³ at 900 K, and the second set's often at heavier doping and lower temperature too. Those values hang on the gap, and on giving electrons and holes the same relaxation time. r²SCAN usually makes a gap too narrow. HSE06 gives these bands a gap of 2.00 eV.", "The bands have a gap of 0.82 eV, against a gap of 0.95 eV without spin–orbit coupling.", "Within 0.3 eV of their bottom, the conduction bands have minima at Γ (one valley).", "The undoped values hang on the gap, and the coefficient above all on the assumption that electrons and holes have the same relaxation time. At 600 K they hold only for a perfect crystal, since a real one's defects can outnumber so few carriers. At 600 K the coefficient can be tens of μV/K off, since the sums count no state over 18 kT from the Fermi level. At 300 K the gap is too wide for the sums to give them.", "A null Seebeck coefficient at one doping is where the Fermi level would lie over 0.5 eV beyond the gap, which wasn't calculated."]}, "run_times": {"this_property": ["r²SCAN+SOC single point with band energies, 3 runs (20 atoms, 4×4×4 k-mesh): from 18 s (bands at 10 k-points) to 21 s (bands at 31 k-points) on 16 vCPUs (AMD EPYC), summing to 58 s.", "BoltzTraP2, band interpolation and Boltzmann transport (20 atoms, 12 bands, 27 irreducible k-points): 6 s on 4 vCPUs (Intel Xeon).", "BoltzTraP2, band interpolation and search for valleys (20 atoms, 12 bands, 27 irreducible k-points): 3 s on 4 vCPUs (Intel Xeon).", "Together these used 16 vCPU-minutes."]}}